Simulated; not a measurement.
{"formula": "Rb3Mn2Cl2F5", "space_group": "I4/mmm", "property": "electric field gradients and quadrupole couplings", "method": {"name": "r²SCAN+U (U = 1.7 eV on Mn)", "program": "dft", "known_error": "In our tests on 74 crystals, none a known magnet or with a U, 83 quadrupole couplings lay typically 10% from the measured ones, but small ones can be far off, and in four salts with nearly degenerate d orbitals Fe's Mössbauer splittings were mostly 1.6 to 3 times too large."}, "notes": ["The gradients are for atoms at rest. Vzz is the tensor's principal value of largest size. A coupling is the size of eQVzz/h, for the isotope's tabulated quadrupole moment Q (Stone, IAEA, INDC(NDS)-0833, 2021). A site's number counts its element's sites in the structure's order.", "The gradients are those of the magnetic state, whose order, uneven filling of the orbitals or slight distortion can give a site a gradient or an asymmetry that the structure's symmetry forbids. Where it makes a site's atoms differ, the largest is given. An NQR line leaves out the hyperfine field of that order, which would split it.", "The remaining notes are on the crystal's structure and ground state.", "In our tests on five chlorides and bromides, the gap in r²SCAN with a U was up to 1.5 eV too narrow. We have tested no fluoride, whose gap may be several eV too narrow.", "r²SCAN+U can choose the wrong magnetic order, or give one to a crystal that really has none."], "values": {"sites": {"Rb1": {"Vzz_1e21_V_per_m2": 0.037, "asymmetry": 0.09, "isotope": "87Rb", "quadrupole_coupling_size_MHz": 0.118, "highest_NQR_line_MHz": 0.059}, "Rb2": {"Vzz_1e21_V_per_m2": 3.19, "asymmetry": 0.0, "isotope": "87Rb", "quadrupole_coupling_size_MHz": 10.3, "highest_NQR_line_MHz": 5.14}, "Mn": {"Vzz_1e21_V_per_m2": -1.67, "asymmetry": 0.0, "isotope": "55Mn", "quadrupole_coupling_size_MHz": 13.3, "highest_NQR_line_MHz": 3.99}, "Cl": {"Vzz_1e21_V_per_m2": 6.09, "asymmetry": 0.0, "Vzz_axis": "along c (towards a neighbouring Mn)", "isotope": "35Cl", "quadrupole_coupling_size_MHz": 12.0, "highest_NQR_line_MHz": 6.02}, "F1": {"Vzz_1e21_V_per_m2": 7.08, "asymmetry": 0.0}, "F2": {"Vzz_1e21_V_per_m2": 6.87, "asymmetry": 0.1}}}, "structure": {"cell": {"a": 4.378, "c": 24.155}, "sites": [["Rb", "2a", 0, 0, 0], ["Rb", "4e", 0, 0, 0.1691], ["Mn", "4e", 0, 0, 0.4137], ["Cl", "4e", 0, 0, 0.3091], ["F", "2b", 0, 0, 0.5], ["F", "8g", 0, 0.5, 0.0843]], "relaxed_in": "r²SCAN+U (U = 1.7 eV on Mn)", "starting_structure": "a calculated one from the Alexandria database"}, "ground_state": {"method": "r²SCAN+U", "program": "dft", "energy_above_hull_meV_per_atom": 16, "magnetic_order": "antiferromagnetic"}, "notes_on_the_results": {"notes": ["By Löwdin's projections, Cl's p orbital along the axis of Vzz holds 1.86 electrons, and the two across it 1.94 each on average. These counts move charge from anions to cations, so they compare only between sites with like neighbours, and to about 0.03 electron. In our tests an imbalance of under 0.2 electron followed the gradient poorly."]}, "run_times": {"this_property": ["r²SCAN+U single point with electric field gradients (24 atoms, 100 k-points, spin-polarised): 33 s on 16 vCPUs (Intel Xeon).", "r²SCAN+U single point (24 atoms, 100 k-points, spin-polarised): 17 s on 16 vCPUs (AMD EPYC).", "Together these used 13 vCPU-minutes."]}}